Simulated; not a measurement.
{"formula": "PtBr2", "space_group": "P2_1/c", "property": "orbital make-up of the electronic states", "method": {"name": "r²SCAN+rVV10, with Löwdin's projections of the states", "program": "our DFT code", "known_error": "In our tests on 61 crystals, our DFT code and VASP agreed within 0.05 eV on a centre and 1 point on a share nine times in ten, but another choice of orbitals often changes a share by 10 to 60% of itself, and typically moves a centre by 0.1 eV, or by 0.3 for an early metal's d and 0.7 for a metal's p."}, "notes": ["Our DFT code projects the states on free atoms' orbitals, made orthogonal by Löwdin's method, and our own script averages over energy, so counts and shares are approximate.", "A shell's centre is the mean energy of the middle 80% of its filled states, over all its element's atoms, and its marks are the means around their 10% and 90% points. Its count includes its share of the bonds, so a formally empty shell has one too.", "Energies are from the valence-band top, and states are counted down to −12 eV, or −17 for Br 4p. A shell may have gaps between its marks, so its centre is a mean and needn't be a level. Weight in a distant band can pull a mark far out, and the centre too.", "The shares of the highest filled and the lowest empty state are means over any states that are degenerate with them. Those within 0.3 eV can differ, since a flatter band nearby can outweigh that state.", "The rest of the states lies in shells that aren't named, such as most elements' outer s, or in no orbital, as between the atoms. Most metals' empty p shells aren't projected on, so their neighbours' counts and shares take in part of that weight.", "These states are calculated without spin–orbit coupling, which would split Br 4p and Pt 5d.", "The remaining notes are on the crystal's structure and ground state.", "In our tests on compounds of Rh, Ir, Pd, Pt or Au with oxygen or a halogen, the gap in r²SCAN+rVV10 was typically 30 to 50% narrower than HSE06's, which may itself be too wide.", "With spin–orbit coupling a gap in r²SCAN+rVV10 is usually too narrow, so it needn't be nearer the real one than the gap without."], "structure": {"cell": {"a": 5.974, "b": 8.403, "c": 6.507, "beta": 99.86}, "sites": [["Pt", "4e", 0.2414, 0.1271, 0.4874], ["Br", "4e", 0.0108, 0.5686, 0.7642], ["Br", "4e", 0.4681, 0.1803, 0.2169]], "relaxed_in": "r²SCAN+rVV10", "starting_structure": "a calculated one from the Alexandria database"}, "values": {"filled_shells": {"Pt 5d": {"electrons_per_atom": 8.8, "centre_eV": -1.98, "lower_mark_eV": -5.1, "upper_mark_eV": -0.3}, "Br 4p": {"electrons_per_atom": 5.2, "centre_eV": -3.38, "lower_mark_eV": -5.7, "upper_mark_eV": -0.7}}, "shares_within_0.3_eV_of_the_valence_band_top_percent": {"Pt 5d": 56, "Br 4p": 41, "the rest": 3}, "shares_within_0.3_eV_of_the_conduction_band_bottom_percent": {"Pt 5d": 47, "Br 4p": 44, "the rest": 8}, "shares_of_the_highest_filled_state_percent": {"Pt 5d": 50, "Br 4p": 48, "the rest": 2}, "shares_of_the_lowest_empty_state_percent": {"Pt 5d": 48, "Br 4p": 42, "the rest": 10}}, "ground_state": {"method": "r²SCAN+rVV10", "program": "our DFT code", "energy_above_hull_meV_per_atom": 34, "magnetic_order": "none"}, "run_times": {"this_property": ["Our DFT code, r²SCAN+rVV10 single point with density of states (12 atoms, 60 k-points, 630-point k-mesh for the density of states): 39 s on 16 vCPUs (Intel Xeon)."]}}